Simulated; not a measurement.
{"formula": "La2CoNi3Ge4", "space_group": "P-4m2", "property": "orbital make-up of the electronic states", "method": {"name": "r²SCAN, with Löwdin's projections of the states", "program": "our DFT code", "known_error": "In our tests on 61 crystals, our DFT code and VASP agreed within 0.05 eV on a centre and 1 point on a share nine times in ten, but another choice of orbitals often changes a share by 10 to 60% of itself, and typically moves a centre by 0.1 eV, or by 0.3 for an early metal's d and 0.7 for a metal's p."}, "notes": ["Our DFT code projects the states on free atoms' orbitals, made orthogonal by Löwdin's method, and our own script averages over energy, so counts and shares are approximate.", "A shell's centre is the mean energy of the middle 80% of its filled states, over all its element's atoms, and its marks are the means around their 10% and 90% points. Its count includes its share of the bonds, so a formally empty shell has one too.", "Energies are from the Fermi level, and states are counted down to −12 eV, or −17 for La 5d, Ge 4s and Ge 4p. A shell may have gaps between its marks, so its centre is a mean and needn't be a level. Weight in a distant band can pull a mark far out, and the centre too.", "Densities of states are of both spins, and are converged to about 5%, except beside narrow peaks and in dips. Those at the Fermi level are averaged over about 0.1 eV, so beside a steep edge they take in its tail.", "The rest of the states lies in shells that aren't named, such as most elements' outer s, or in no orbital, as between the atoms. Most metals' empty p shells aren't projected on, so their neighbours' counts and shares take in part of that weight.", "The d shell of La is wide enough to take in part of the neighbours' states, so its weight in the filled states and at the Fermi level can be too high.", "The f shell of La is empty in the free atom, so its count is mixed in from other states, and its weight in the filled states and at the Fermi level depends much on the projection.", "The remaining notes are on the crystal's structure and ground state.", "r²SCAN puts the magnetic metals Cr, Fe and Co too low in energy beside many of their compounds, so one that has been made can seem unstable, most of all where that element is among its competing phases.", "r²SCAN can give a metal moments that are too large, or that the real one lacks, and can choose the wrong order."], "values": {"filled_shells": {"La 5d": {"electrons_per_atom": 2.3, "centre_eV": -2.81, "lower_mark_eV": -8.4, "upper_mark_eV": -0.4}, "La 4f": {"electrons_per_atom": 0.2, "centre_eV": -1.8, "lower_mark_eV": -5.1, "upper_mark_eV": -0.3}, "Co 3d": {"electrons_per_atom": 7.8, "centre_eV": -2.13, "lower_mark_eV": -3.6, "upper_mark_eV": -0.7}, "Ni 3d": {"electrons_per_atom": 8.9, "centre_eV": -1.99, "lower_mark_eV": -3.3, "upper_mark_eV": -1.0}, "Ge 4s": {"electrons_per_atom": 1.4, "centre_eV": -8.87, "lower_mark_eV": -10.6, "upper_mark_eV": -4.6}, "Ge 4p": {"electrons_per_atom": 3.0, "centre_eV": -3.16, "lower_mark_eV": -6.9, "upper_mark_eV": -0.7}}, "states_at_the_fermi_level_per_eV_per_atom": 0.56, "mean_states_per_eV_per_atom_in_ranges_from_the_fermi_level": {"−1.5 to 0 eV": 0.91, "−0.3 to 0 eV": 0.52, "0 to 0.3 eV": 0.5, "0 to 1.5 eV": 0.44}, "shares_at_the_fermi_level_percent": {"Ni 3d": 27, "Ge 4p": 24, "La 5d": 23, "Co 3d": 14, "La 4f": 3, "Ge 4s": 3, "the rest": 6}, "states_at_the_fermi_level_per_eV_per_atom_of_its_element": {"La 5d": 0.66, "La 4f": 0.081, "Co 3d": 0.77, "Ni 3d": 0.51, "Ge 4s": 0.037, "Ge 4p": 0.34}}, "structure": {"cell": {"a": 4.186, "c": 9.772}, "sites": [["La", "2g", 0, 0.5, 0.2499], ["Co", "1a", 0, 0, 0], ["Ni", "1b", 0.5, 0.5, 0], ["Ni", "2g", 0, 0.5, 0.6219], ["Ge", "1c", 0.5, 0.5, 0.5], ["Ge", "1d", 0, 0, 0.5], ["Ge", "2g", 0, 0.5, 0.8749]], "relaxed_in": "r²SCAN", "starting_structure": "a calculated one from the Alexandria database"}, "ground_state": {"method": "r²SCAN", "program": "our DFT code", "energy_above_hull_meV_per_atom": 9, "magnetic_order": "antiferromagnetic"}, "notes_on_the_results": {"notes": ["Within 1.5 eV of the Fermi level the density of states, per eV and atom and averaged over about 0.1 eV, is highest (1.43) at the lower end of that range. Within 1.5 eV of the Fermi level it is lowest (0.31) at the upper end of that range."]}, "run_times": {"this_property": ["Our DFT code, r²SCAN single point with density of states (20 atoms, 144 k-points, 847-point k-mesh for the density of states, spin-polarised): 3.4 min on 16 vCPUs (AMD EPYC)."]}}